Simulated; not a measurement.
{"formula": "Ba2Ge", "space_group": "Pnma", "property": "point defect", "of": {"defect": "Y on Ba's site", "site": ["Ba", "4c", 0.1466, 0.25, 0.5846]}, "method": {"name": "r²SCAN supercell at one k-point, searched from several starting structures in PBEsol, corrected for its size, and set against HSE06's band edges", "program": "VASP 6.6.1, with our DFT code for the band edges and the permittivity, and pydefect 0.10.1 for the correction", "known_error": "Twenty donors' levels were 0.15 eV from measured ones on average, but the seven deeper than 0.1 eV were 0.4 off and the worst 1.4; formation energies were 0.5 eV off for Schottky and Frenkel pairs, nearly all in halides, and a like calculation of neutral oxygen vacancies was 0.8 eV off."}, "notes": ["Only the nearest neighbours are listed, so longer bonds may be left out."], "caution": "Some of these results are doubtful; see the notes after them.", "values": {"host_band_gap_eV": 0.31, "stable_charges": [1, 0], "further_charges_may_be_stable": true, "transition_levels": [{"charges": "+1/0", "above_valence_band_eV": 0.31, "below_conduction_band_eV": 0.0, "kind": "shallow donor"}], "formation_energy_with_fermi_level_at_valence_band_top_eV": {"+1": -0.15, "0": 0.15}, "formation_energy_with_fermi_level_in_mid_gap_eV": 0.0, "growth_for_these_energies": {"favours_the_defect": "most", "chemical_potentials_from_elements_at_0_K_eV": {"Y": -0.33, "Ba": 0.0}, "in_equilibrium_with": ["elemental Ba", "solid Y₄Ge₃ (structure by analogy)"]}}, "structure": {"cell": {"a": 8.485, "b": 5.443, "c": 10.143}, "sites": [["Ba", "4c", 0.0173, 0.25, 0.1716], ["Ba", "4c", 0.1466, 0.25, 0.5846], ["Ge", "4c", 0.2491, 0.25, 0.9017]], "relaxed_in": "r²SCAN", "starting_structure": "a measured one from the Crystallography Open Database"}, "ground_state": {"method": "r²SCAN", "program": "our DFT code", "energy_above_hull_meV_per_atom": 0, "magnetic_order": "none"}, "notes_on_the_results": {"notes": ["Charges from +1 to −1 were calculated, in a supercell of 48 atoms whose images lie 13.2 Å apart. There, at one mean-value k-point, away from Γ, VASP relaxed eleven defect structures with PBEsol, and then, with r²SCAN, the best at each charge that the defect held. A relaxation stops, often at its first step in the second functional, once it is predicted to gain under 4 meV more in the first or 8 meV in the second, and that gain is counted. One that runs out of steps may have up to 50 meV left. The size correction (after Kumagai and Oba) uses a static permittivity of 25 to 38 by axis, from our DFT code's perturbation theory with r²SCAN. That functional gives this crystal a direct gap of only 0.19 eV, so the permittivity is a rough one, from a coarse k-mesh that avoids the points of high symmetry. Of two sites it is on the one that is lowest at a charge of +1, by 0.69 eV in PBEsol. Its other charges were started only there, and on another site its levels may differ.", "Aligned by the mean electrostatic potential, HSE06's valence-band top lies 0.15 eV below r²SCAN's, and its conduction-band bottom 0.01 eV above r²SCAN's, whose gap is 0.15 eV with the supercell's settings. Unless it is said below, a deep level stays put while those edges move, so its depth changes by that edge's shift.", "The level (+1/0) is shallow: no deeper state of its electron was found by a search that began in PBEsol, and a hydrogen-like model with a calculated band mass of 0.28 free-electron masses binds it by under 0.01 eV.", "At a charge of +1, it has 4 Ge at 3.01 to 3.05 Å and 4 Ba at 3.86 to 4.03 Å, where Ba had 4 Ge at 3.33 to 3.41 Å and 4 Ba at 3.93 to 4.04 Å.", "At a charge of −1 the extra electrons spread widely from each of the search's usual starting structures that settled in PBEsol, whose conduction band lies too low. So four distorted starting structures were relaxed again at a k-point where that band lies 0.28 eV higher. None gave a settled structure with those electrons localised in the gap. A DX centre isn't ruled out.", "With the Fermi level less than 0.15 eV above the valence-band top its energy is below zero, so it would form until it had pushed the Fermi level back.", "The remaining notes are on the crystal's structure and ground state.", "In r²SCAN, a gap as narrow as this crystal's is often half the real one, or less."]}, "run_times": {"this_property": ["Our DFT code, r²SCAN single point, 2 runs (12 atoms): 12 s (24 k-points) and 19 s (90 k-points) on 4 vCPUs (AMD EPYC).", "Our DFT code, HSE06 single point with band energies, 2 runs (12 atoms, 32 k-points): 1.9 min (bands at 2 k-points) and 2.0 min (bands at 4 k-points) on 32 vCPUs (AMD EPYC).", "Our DFT code, r²SCAN single point with band energies (12 atoms, 54 k-points, bands at 4 k-points): 17 s on 4 vCPUs (AMD EPYC).", "Our DFT code, r²SCAN DFPT permittivity and Born charges with their ground state (12 atoms, 24 k-points): 3.1 min on 16 vCPUs (AMD EPYC).", "Our DFT code, r²SCAN DFPT Γ-point phonons with their ground state (12 atoms, 24 k-points): 9.8 min on 16 vCPUs (AMD EPYC).", "pydefect, finite-size charge corrections, 10 runs: 2 to 3 s each on 4 vCPUs (AMD EPYC), summing to 24 s.", "Its runs, timed or not, include those on the perfect crystal, and any on an element, but not those behind its hull of competing phases."]}}